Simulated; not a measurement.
{"property": "core-level binding energies and their shifts (XPS)", "surface": "α-cristobalite SiO₂(101) with 4.9 single silanols per nm²", "species": "What this step leaves on the surface.", "step": "Co-reactant's ligand exchange, on α-cristobalite SiO₂(101) with 4.9 single silanols per nm²: first WCl₅ binds at O–H and loses Cl as HCl; then H₂O replaces the grafted group's Cl with OH, releasing HCl; and in this step H₂O replaces the grafted group's Cl with OH, releasing HCl", "equation": "O–WCl₃(OH)* + H₂O → O–WCl₂(OH)₂* + HCl", "notation": "A star marks what is bound to the surface. The atoms before a grafted atom count the surface's hydrogens that its ligands have taken, and it may be bonded to more.", "molecules": ["WCl₅, tungsten pentachloride", "H₂O, water", "HCl, hydrogen chloride"], "structure_from": "r²SCAN+rVV10 in our DFT code relaxed it, after a search with a learned potential. Nothing here shows that the step occurs, and the product may have lower forms.", "series": ["Core levels after a step on α-cristobalite SiO₂(101) with 4.9 single silanols per nm²: first MCl₅ binds at O–H and loses Cl as HCl; then H₂O replaces the grafted group's Cl with OH, releasing HCl; and in this step H₂O replaces the grafted group's Cl with OH, releasing HCl, changing the central atom M", "Core levels after a step on α-cristobalite SiO₂(101) with 4.9 single silanols per nm²: H₂O replaces one Cl of grafted WCl₅ after another, changing the number of ligands already replaced"], "slab": "The slab was cut from the bulk crystal, with two sheets of tetrahedra. Its lowest layers are held at the bulk's places, and their cut bonds are capped with H. Its top was annealed with the learned potential PET-MAD-S 1.6, and r²SCAN+rVV10 then chose among several forms. Here its cell has 66 O, 32 Si, 17 H, W and 2 Cl in all, on 1.63 nm², which makes 0.61 of the added species per nm².", "definition": "A binding energy is the energy that takes one electron out of that atom's core shell, with the other electrons relaxed and the nuclei held, as in the main line of an X-ray photoelectron spectrum (XPS). It counts from the clean face's vacuum level, with the substrate's own lines held where they are on the clean face, as spectra are aligned in practice. A measured spectrum counts from the sample's Fermi level, and so lies several eV lower, so it's the distances between the lines here, the substrate's included, that compare with one. A shift is this line less the other, so that a positive one is a higher binding energy. Its initial-state part is the change in the depth of the shell's Kohn–Sham level without a hole, and its final-state part is the rest, which is negative where the hole is better screened. Satellites, multiplets and vibrations are left out.", "method": "Plane-wave PAW DFT in VASP 6.6.1, in r²SCAN, HSE06 and PBEsol, all on that one structure, with a cutoff of 450 eV, real-space projectors, Gaussian smearing of 0.05 eV, the Γ point, and the Coulomb kernel cut off across the vacuum. The PAW files are O, Si_GW, H, W_sv_GW and Cl_GW. Each energy is the difference of two self-consistent total energies, with and without the hole (ΔSCF). The hole is spherical and has no spin, and the rest of the core is frozen. The runs are spin-polarised, with the total moment held at 1 μB. The electron leaves the slab. Our own classical correction turns the thin slab, with a hole in every cell, into a thick solid with one hole. It treats the hole as a charge in a layered dielectric (after Komsa and Pasquarello, Phys. Rev. Lett. 110, 095505, 2013), whose permittivity is the slab's own answer to a field in r²SCAN. With a hole the bands' fillings are held, with few or no empty bands, so VASP's warnings of too few bands and of their order are expected. The energy is minimised until a step gains under 3 meV, or for at most 21 steps (twice, if those still gain over 30), in PBEsol from the ground state's orbitals, and then in each other functional from the last one's. That aims at the state which grows out of the ground state, though where the hole pulls an empty level down, electrons can drift into it. Charges are Bader's, from critic2, and count the hole's own. They're only a rough guide to a shift, since a hole makes its atom's basin swell, and the border between two atoms of one element moves easily. So a species' gain of Bader electrons overstates what the hole draws from the slab, most of all where its atom is bonded to the surface. A bond here is a distance within about 0.4 Å of the sum of two covalent radii.", "scale": "The calculation gives only differences, so each functional is made to match one measured line of each element, which no shift depends on: W 4f7/2 at 31.4 eV from the Fermi level in tungsten (as given by the X-Ray Data Booklet), with HSE06 made to match r²SCAN on a smaller cell of it; Cl 2p3/2 at 207.39 eV in HCl gas (as given by Beach, 1985); O 1s at 539.9 eV in H2O gas (as given by Ozaki et al., 2016); Si 2p3/2 at 107.1 eV in SiH4 gas (our estimate from the 107.3 eV that Ozaki et al., 2016 give for Si 2p, which we take for the doublet's centre).", "known_errors": "Our lab check was on OH, water and small molecules on oxides, half of them on TiO₂. r²SCAN missed 14 measured shifts between two lines of one element in one sample by 0.30 eV on average, or 11% of their mean size (HSE06 by 0.31 eV and PBEsol by 0.29 eV), and by 1.1 at most, and had the right sign in 14 of the 14 of 0.2 eV or more. It missed 4 distances between lines of unlike elements by 0.34 eV on average, or 0.16% (HSE06 by 0.26 eV and PBEsol by 0.53 eV), and by 0.5 at most. That met our own marks. It had no case like this one, with such a species on this sort of substrate, so these values' errors may be larger. A transition metal's own line in a compound is less sure: r²SCAN missed 6 measured shifts of Ti, Cr, Fe and Co between gases by 0.45 eV on average, or 18% (HSE06 by 0.30 eV). The scale of W is set in a metallic crystal, and carries over to other materials less well. On such scales r²SCAN's binding energies of gases were off from measurements by -0.1 to +0.1 eV for Sn, -1.2 to -0.3 eV for Ti, -1.1 to -0.3 eV for Cr, +0.3 to +0.4 eV for Fe and +0.2 to +0.9 eV for Co (at most 0.3%), and no other element was tested. A distance between such a line and another element's has that error too, and shifts between like compounds should be surer. On the molecules by which we chose the PAW files, r²SCAN's shifts differed on average from those of all-electron PySCF, whose whole core relaxes, by 0.07 eV for W (1%; 4 molecules; 0.03 eV in the final-state part alone), 0.09 eV for Cl (3%; 7 molecules; 0.03 eV in the final-state part alone), 0.03 eV for O (2%; 8 molecules; 0.05 eV in the final-state part alone) and 0.18 eV for Si (7%; 6 molecules; 0.11 eV in the final-state part alone). In tests on a few insulators and semiconductors, a line moved by 0.03 eV on average and 0.16 at most with the holes twice as far apart, at the same coverage (21 holes, in PBEsol); by 0.03 eV on average and 0.10 at most with a thicker slab (9 holes, in PBEsol); by 0.01 eV on average and 0.08 at most with a finer k-mesh (15 holes, in PBEsol); by 0.03 eV on average and 0.13 at most with a cutoff of 600 eV and exact projectors (9 holes, in r²SCAN). Between our thin slabs of one compound, the distance of the substrate's own lines from each other varies by up to about 0.4 eV (0.7 in SrTiO₃). No shift of a surface species from a free molecule was checked against measurements, and such a one also has the error of the face's vacuum level. The lines are for this coverage, and include the field of the species in the other cells. In three PBEsol tests outside metals, a quarter of the coverage moved a line by 0.14 to 0.37 eV, or 14 to 27% of the species' change to the vacuum level. A line also depends on its structure: bonds 0.02 Å shorter moved one molecule's Hf 4f by 0.22 eV.", "substrate": {"about": "Its own lines are of a hole on one atom near the clean slab's middle, which is only 4 Å under its outermost atoms, moved by their initial-state shifts to the mean of that element's atoms there.", "binding_energy_eV": {"Si 2p3/2": {"r²SCAN": 108.64, "HSE06": 108.69, "PBEsol": 108.4}, "O 1s": {"r²SCAN": 537.97, "HSE06": 537.95, "PBEsol": 537.94}}, "electronic_permittivity_in_the_slab's_middle_in_r²SCAN": 2.2, "change_of_the_vacuum_level_from_the_clean_face's_in_r²SCAN_eV": 0.23}, "lines": [{"line": "W 4f7/2", "atom": "W1", "which_is": "W in Cl2H2O2W, bonded to 2 O and 2 Cl, and to 2 O of the surface", "atoms_like_it_with_itself": 1, "bond_lengths_ang": {"O": [1.86, 1.93], "Cl": [2.26, 2.45], "surface O": [1.87, 2.34]}, "height_over_the_clean_face's_outermost_heavy_atom_ang": 1.2, "doubt": "The atom has a moment, so its measured line is split by the hole's spin, and this is only about the mean of those parts.", "binding_energy_eV": {"r²SCAN": 41.08, "HSE06": 41.4, "PBEsol": 40.58}, "shifts": [{"from": "free WF6's W bonded to 6 F", "eV": {"r²SCAN": -4.79, "HSE06": -5.04, "PBEsol": -4.6}, "initial-state_part_in_r²SCAN_eV": -3.19, "final-state_part_in_r²SCAN_eV": -1.6}], "in_r²SCAN": {"bader_charge_without_and_with_the_hole_e": [2.63, 2.48], "species'_gain_of_bader_electrons_with_the_hole": 0.36, "moment_without_and_with_the_hole_muB": [0.82, 0.69], "correction_for_the_hole's_images_already_included_eV": 2.18}}, {"line": "Cl 2p3/2", "atom": "Cl2", "which_is": "Cl in Cl2H2O2W, bonded to W", "atoms_like_it_with_itself": 1, "bond_lengths_ang": {"W": [2.45]}, "hydrogen_bonds": ["accepted from O, 2.14 Å from the H"], "height_over_the_clean_face's_outermost_heavy_atom_ang": 1.4, "binding_energy_eV": {"r²SCAN": 204.23, "HSE06": 204.27, "PBEsol": 204.25}, "shifts": [{"from": "free HCl's Cl bonded to H", "eV": {"r²SCAN": -3.16, "HSE06": -3.12, "PBEsol": -3.14}, "initial-state_part_in_r²SCAN_eV": -0.94, "final-state_part_in_r²SCAN_eV": -2.22}], "in_r²SCAN": {"bader_charge_without_and_with_the_hole_e": [-0.64, 0.05], "species'_gain_of_bader_electrons_with_the_hole": 0.15, "correction_for_the_hole's_images_already_included_eV": 2.18}}, {"line": "Cl 2p3/2", "atom": "Cl3", "which_is": "Cl in Cl2H2O2W, bonded to W", "atoms_like_it_with_itself": 1, "bond_lengths_ang": {"W": [2.26]}, "height_over_the_clean_face's_outermost_heavy_atom_ang": 2.5, "binding_energy_eV": {"r²SCAN": 204.83, "HSE06": 204.89, "PBEsol": 204.83}, "shifts": [{"from": "free HCl's Cl bonded to H", "eV": {"r²SCAN": -2.56, "HSE06": -2.5, "PBEsol": -2.56}, "initial-state_part_in_r²SCAN_eV": -0.29, "final-state_part_in_r²SCAN_eV": -2.27}], "in_r²SCAN": {"bader_charge_without_and_with_the_hole_e": [-0.47, 0.13], "species'_gain_of_bader_electrons_with_the_hole": 0.2, "correction_for_the_hole's_images_already_included_eV": 2.25}}, {"line": "O 1s", "atom": "O4", "which_is": "O in Cl2H2O2W, bonded to H and W", "atoms_like_it_with_itself": 2, "bond_lengths_ang": {"H": [0.97], "W": [1.93]}, "hydrogen_bonds": ["accepted from O, 1.73 Å from the H"], "height_over_the_clean_face's_outermost_heavy_atom_ang": 1.2, "binding_energy_eV": {"r²SCAN": 537.88, "HSE06": 537.88, "PBEsol": 537.87}, "shifts": [{"from": "the substrate's own line", "eV": {"r²SCAN": -0.1, "HSE06": -0.08, "PBEsol": -0.07}, "initial-state_part_in_r²SCAN_eV": 0.41, "final-state_part_in_r²SCAN_eV": -0.51}, {"from": "free H2O's O bonded to 2 H", "eV": {"r²SCAN": -2.02, "HSE06": -2.02, "PBEsol": -2.03}, "initial-state_part_in_r²SCAN_eV": 1.0, "final-state_part_in_r²SCAN_eV": -3.02}], "in_r²SCAN": {"bader_charge_without_and_with_the_hole_e": [-1.17, -0.81], "species'_gain_of_bader_electrons_with_the_hole": 0.18, "range_of_the_like_atoms'_initial-state_shifts_from_this_one_eV": [0.0, 0.11], "correction_for_the_hole's_images_already_included_eV": 2.16}}, {"line": "O 1s", "atom": "O5", "which_is": "surface O bonded to H and Si, and to W of the species", "atoms_like_it_with_itself": 1, "bond_lengths_ang": {"H": [0.97], "Si": [1.68], "species W": [2.34]}, "hydrogen_bonds": ["donated to O, 2.27 Å from the H"], "height_over_the_clean_face's_outermost_heavy_atom_ang": -0.1, "binding_energy_eV": {"r²SCAN": 539.5, "HSE06": 539.53, "PBEsol": 539.39}, "shifts": [{"from": "the substrate's own line", "eV": {"r²SCAN": 1.53, "HSE06": 1.58, "PBEsol": 1.44}, "initial-state_part_in_r²SCAN_eV": 1.48, "final-state_part_in_r²SCAN_eV": 0.05}], "in_r²SCAN": {"bader_charge_without_and_with_the_hole_e": [-1.46, -0.9], "correction_for_the_hole's_images_already_included_eV": 2.06}}, {"line": "O 1s", "atom": "O6", "which_is": "surface O bonded to Si, and to W of the species", "atoms_like_it_with_itself": 1, "bond_lengths_ang": {"Si": [1.63], "species W": [1.87]}, "height_over_the_clean_face's_outermost_heavy_atom_ang": -0.4, "binding_energy_eV": {"r²SCAN": 537.52, "HSE06": 537.52, "PBEsol": 537.54}, "shifts": [{"from": "the substrate's own line", "eV": {"r²SCAN": -0.45, "HSE06": -0.43, "PBEsol": -0.4}, "initial-state_part_in_r²SCAN_eV": 0.47, "final-state_part_in_r²SCAN_eV": -0.92}], "in_r²SCAN": {"bader_charge_without_and_with_the_hole_e": [-1.35, -0.82], "correction_for_the_hole's_images_already_included_eV": 2.1}}], "agreement_of_the_functionals": {"shifts_whose_sign_they_agree_on": 6, "shifts_whose_sign_they_disagree_on": 0, "other_shifts_within_0.1_eV_of_zero_in_one_or_more": 1, "their_mean_span": "0.11 eV, or 5% of the shifts' mean size"}, "clean_face's_top_atoms'_binding_energies_in_r²SCAN_eV": ["O bonded to H and Si, 0.3 Å deep: 538.52", "O bonded to 2 Si, 1.3 Å deep: 538.13", "O bonded to 2 Si, 1.9 Å deep: 538.04", "O bonded to 2 Si, 2.9 Å deep: 537.98"], "structure": {"about": "In Å, with z along the outward normal. The atoms with lines are numbered, and the rest of the species and the slab's nearest atoms follow.", "cell_ang": [[12.857, 0.0, 0.0], [-2.052, 12.692, 0.0], [0.0, 0.0, 22.0]], "atoms": ["W1 0.00 0.00 0.00", "Cl2 -0.01 -2.44 0.14", "Cl3 -1.85 0.23 1.28", "O4 0.20 1.92 -0.08", "O5 1.94 -0.04 -1.31", "O6 -0.92 -0.22 -1.61", "O 1.28 -0.15 1.35", "H 1.63 -0.98 1.68", "H 1.02 2.28 -0.44", "H 2.34 -0.92 -1.23", "Si -1.38 -0.85 -3.05", "Si 2.35 0.76 -2.73", "H -1.13 2.88 -0.66", "H 1.62 -3.17 -1.03", "O 1.06 1.66 -3.04", "O -0.92 0.25 -4.15", "O -0.58 -2.23 -3.25", "O 2.58 -0.40 -3.82", "O -1.80 3.38 -1.17", "O -2.95 -1.17 -3.19", "O 3.63 1.72 -2.56", "O 2.36 -3.15 -1.66", "Si -0.15 1.67 -4.12"]}, "run_times": ["the ground state of a slab in VASP, in PBEsol and then r²SCAN and then HSE06, with its answer to a field (118 atoms): 2,569 s on 16 vCPUs (AMD EPYC).", "a core hole of a slab in VASP, in PBEsol and then r²SCAN and then HSE06, 6 runs (118 atoms): 1,466 to 2,232 s each on 16 vCPUs (Intel Xeon)."]}